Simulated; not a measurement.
{"formula": "La3Si6N11", "space_group": "P4bm", "property": "lattice thermal conductivity", "of": {"temperature_K": 600}, "method": {"name": "the phonons' Boltzmann equation with three-phonon, four-phonon and isotope scattering, and wave-like tunnelling between branches, on forces from r²SCAN", "program": "The DFT code, phono3py 4.13 and FourPhonon 1.3, with our own scripts for the force constants", "known_error": "Our test against measurement left out runs that failed such a check."}, "notes": ["An element's sites are numbered in the order in which the structure lists them.", "Wavevectors q are in the reciprocal axes of the conventional cell.", "The remaining notes are on the crystal's structure and ground state.", "The gap in r²SCAN is typically 20 to 30% too narrow, by our tests."], "caution": "Some of these results are doubtful; see the notes after them.", "structure": {"cell": {"a": 10.197, "c": 4.85}, "sites": [["La", "2a", 0, 0, 0], ["La", "4c", 0.181, 0.681, 0.0132], ["Si", "4c", 0.3833, 0.8833, 0.0442], ["Si", "8d", 0.0783, 0.2094, 0.5344], ["N", "2b", 0.5, 0, 0.0696], ["N", "4c", 0.3463, 0.8463, 0.6981], ["N", "8d", 0.0744, 0.233, 0.1817], ["N", "8d", 0.0799, 0.822, 0.6406]], "relaxed_in": "r²SCAN", "starting_structure": "a measured one from the Crystallography Open Database"}, "values": {"conductivity_W_per_m_K": null}, "ground_state": {"method": "r²SCAN", "program": "dft", "energy_above_hull_meV_per_atom": 0, "magnetic_order": "none"}, "notes_on_the_results": {"notes": ["The conductivity isn't settled, since the mesh of phonons is too coarse for it.", "The solution itself came to 4.10 W/(m K), as a mean over directions. That and the figures below may be far off, and count as no values. The force constants were fitted to the forces in 36 randomly displaced supercells, with Born charges found by perturbation theory with r²SCAN.", "By direction, the solution came to 3.70 W/(m K) in the plane of a and b, and 4.91 along c.", "The heat capacity is 2.83 MJ/(m³ K). In displacements as large as classical thermal motion's, the cubic forces are 17% of the harmonic ones. The strongest bonds set that figure, which says little of a loosely held atom. Over all the modes, most of which carry little heat, the phonons' widths are on average 1.8% of their frequencies. Four-phonon collisions make 5% of the scattering of those that carry the heat.", "Half of the heat is carried by phonons below 59 cm⁻¹, and nine tenths below 395, in a spectrum that reaches 1157 and whose widest gap runs from 1031 to 1128. Half is carried by free paths of over 32 nm, in modes that hold 0.40% of the heat capacity. Half is carried by phonons that are faster than 3.4 km/s, and half by those that live longer than 8.7 ps. These medians follow whichever modes still carry the heat, so more scattering can raise them.", "By frequency, in steps of 100 cm⁻¹ from zero, the shares of the heat are 72, 7, 5, 6, 4 and 2%, with 4% above 600. By branch, counted from the lowest at each wavevector, the first 6 carry 24, 25, 14, 0, 1 and 7%, and the other 114 together 29%.", "These are the 8 modes with the largest shares of the heat on this mesh of 81 wavevectors, each with its number of equivalent wavevectors, its frequency, speed and lifetime, and their joint share: branch 3 at q = (0, 0, 1/9), ×2, 58 cm⁻¹, 6.7 km/s, 37 ps, 13.2%; branch 2 at q = (1/3, 0, 0), ×4, 56 cm⁻¹, 4.5 km/s, 15 ps, 8.6%; branch 1 at q = (1/3, 0, 0), ×4, 45 cm⁻¹, 3.5 km/s, 22 ps, 7.6%; branch 1 at q = (0, 0, 1/9), ×2, 33 cm⁻¹, 4.1 km/s, 50 ps, 6.5%; branch 2 at q = (0, 0, 1/9), ×2, 33 cm⁻¹, 4.1 km/s, 50 ps, 6.5%; branch 1 at q = (1/3, 0, 1/9), ×8, 55 cm⁻¹, 3.3 km/s, 12 ps, 5.9%; branch 2 at q = (1/3, 0, 1/9), ×8, 62 cm⁻¹, 3.6 km/s, 8.7 ps, 4.9%; branch 6 at q = (1/3, 0, 0), ×4, 82 cm⁻¹, 4.5 km/s, 5.8 ps, 3.3%. The modes nearest Γ also stand for the longer waves that the mesh misses, so their shares, and those of the lowest frequencies, depend on the mesh.", "It would be 5% higher without four-phonon scattering, 1% higher with one isotope of each element, and the same by relaxation times, which treat every collision as resisting the flow. Tunnelling between modes gives 22% of it, or 0.89 W/(m K), which is left out of the shares of the heat above. Our own correction for the longest sound waves, which phono3py's mesh samples poorly, gives 15% of the conductivity. In grains of 100 nm, whose walls scatter every phonon, it is 2.97 W/(m K), or 72% as much. Of the heat in those grains, tunnelling aside, half is carried below 83 cm⁻¹ and nine tenths below 483, and the lowest three branches carry 46%. With the bulk crystal's tunnelling, the conductivity within such a grain is 3.02 W/(m K) along a, 3.02 along b and 2.86 along c. Tunnelling isn't calculated again for the mean values without four-phonon scattering, with one isotope of each element and in grains, but is held at 0.89 W/(m K).", "By the fitted force constants, the lowest optical mode at Γ is 75 cm⁻¹, moving the atoms mostly along c, with 92% of its kinetic energy on La (92% on La2); and the lowest mode of the waves that double the cell, at X, is 61 cm⁻¹, moving the atoms mostly along c, with 77% of its kinetic energy on La (67% on La2 and 10% on La1), 12% on Si and 11% on N.", "A separate calculation of its harmonic spectrum, by frozen waves, found no imaginary mode at its own wavevectors."]}, "run_times": {"this_property": ["Drawing of randomly displaced supercells: 3 s on 4 vCPUs (AMD EPYC).", "r²SCAN single point, 40 runs: from 15 s (200 atoms, 1 k-point) to 52 s (200 atoms, 4 k-points) on 16 vCPUs (AMD EPYC), summing to 19 min.", "r²SCAN DFPT permittivity and Born charges with their ground state (40 atoms, 24 k-points, further k-points of its own for the field's response): 41 s on 16 vCPUs (AMD EPYC).", "phono3py and FourPhonon, phonon Boltzmann transport with three-phonon scattering and randomly sampled four-phonon processes, after a fit of force constants to given forces (40 atoms, 81 three-phonon q-points): 4.2 min on 16 vCPUs (Intel Xeon).", "Together these used 6.4 vCPU-hours."]}}